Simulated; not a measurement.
{"formula": "Sc6AlSb2", "space_group": "P-62m", "property": "a calculation that gave no result", "of": {"calculation": "magnetocrystalline anisotropy", "settings": {"functional": "r2SCAN", "self-consistent": false}}, "method": {"name": "magnetocrystalline anisotropy, for the crystal as relaxed in r²SCAN", "program": "dft"}, "notes": ["The remaining notes are on the crystal's structure and ground state.", "r²SCAN can give a metal moments that are too large, or that the real one lacks, and can choose the wrong order."], "structure": {"cell": {"a": 7.587, "c": 4.208}, "sites": [["Sc", "3f", 0.4058, 0, 0], ["Sc", "3g", 0.7581, 0, 0.5], ["Al", "1a", 0, 0, 0], ["Sb", "2d", "1/3", "2/3", 0.5]], "relaxed_in": "r²SCAN", "starting_structure": "a calculated one from the Alexandria database"}, "ground_state": {"method": "r²SCAN", "program": "dft", "energy_above_hull_meV_per_atom": 28, "magnetic_order": "ferromagnetic"}, "notes_on_the_results": {"notes": ["The anisotropy is not settled, since the spins' response to spin–orbit coupling could not be solved."]}, "run_times": {"this_calculation": ["r²SCAN single point with force-theorem magnetic anisotropy, stopped by an error (9 atoms, 225 k-points, spin-polarised): 25 s on 16 vCPUs (AMD EPYC)."]}}